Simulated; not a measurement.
{"formula": "CeCuAl", "space_group": "P-62m", "property": "Bader charges", "method": {"name": "r²SCAN, with Bader's analysis of the density", "program": "our DFT code", "known_error": "In our tests on over 100 crystals, our DFT code's and VASP's mean charges of an element differed by 0.01 e in the median, and by about 0.3 e at most, in perchlorates, where our DFT code's match a calculation with all the electrons."}, "notes": ["Sites are numbered by element in the order of the structure's list, and are given only where an element's atoms differ by 0.05 e or more.", "A Bader charge is not an oxidation state: in a salt it's usually smaller, and in an alloy it also counts how the atoms share the space.", "Our own script averages the atoms' charges, and gives any maximum of the density on a bond between two like atoms of a non-metal or metalloid to those atoms.", "Electrons between the atoms, as in an electride, count as an atom's unless the density has a maximum there.", "The remaining notes are on the crystal's structure and ground state.", "r²SCAN leaves the 4f electron of trivalent Ce at the Fermi level, which can make an insulator a metal. A partly filled 4f shell has several states in r²SCAN, and a calculation can end in one that is up to 0.1 eV per atom above the lowest.", "r²SCAN can give a metal moments that are too large, or that the real one lacks, and can choose the wrong order."], "caution": "The crystal's structure or ground state is in some doubt; see the notes after the results.", "structure": {"cell": {"a": 7.035, "c": 4.231}, "sites": [["Ce", "3f", 0.4238, 0, 0], ["Cu", "1a", 0, 0, 0], ["Cu", "2d", "1/3", "2/3", 0.5], ["Al", "3g", 0.7701, 0, 0.5]], "relaxed_in": "r²SCAN", "starting_structure": "a calculated one from the Materials Project"}, "values": {"mean_charges_e": {"Ce": 1.19, "Cu": -1.34, "Al": 0.15}, "charges_of_unlike_sites_e": {"Cu1": -1.64, "Cu2": -1.19}, "mean_basin_volumes_Å3": {"Ce": 21.8, "Cu": 21.2, "Al": 17.5}}, "ground_state": {"method": "r²SCAN", "program": "our DFT code", "energy_above_hull_meV_per_atom": 5, "magnetic_order": "antiferromagnetic"}, "notes_on_the_results": {"notes": ["The remaining notes are on the crystal's structure and ground state.", "The crystal lies 5 meV per atom above another structure of this formula, one built by analogy with a form of CeAuAl, in space group Pnma.", "In its magnetic order, a distortion shifts atoms by up to 0.01 Å, which is averaged out in the structure that is given."]}, "run_times": {"this_property": ["Our DFT code, r²SCAN single point with Bader charges (18 atoms, 288 k-points, spin-polarised): 17 min on 16 vCPUs (AMD EPYC)."]}}